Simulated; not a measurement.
{"material": "amorphous SiO₂/largely crystalline HfO₂ with an oxide layer of 50% Mg and 50% V, at 3.6×10¹⁴ cations/cm²", "family": "thinner and thicker dipole layers between amorphous silica and largely crystalline hafnia", "design": {"dopant": "V", "codopant": "Mg", "share": 50, "cations": 4}, "added_cations_1e14_per_cm2": {"Mg": 1.81, "V": 1.81}, "method": "Learned potentials made this structure. NEP89 quenched the two films, and PET-MAD relaxed them, and then, with every mass set to 25 u, melted the middle of the stack at 5000 K, held it at 3200 K for 4.5 ps, cooled it to 1400 K in 9 ps and then to 100 K, and relaxed it. r²SCAN at 500 eV (PAW, Γ point, dipole correction) then relaxed it for up to 12 steps, towards 0.12 eV/Å. Atoms tagged 0 stayed where the potentials put them, and those tagged 2 moved as one body. The undoped stacks' and crystalline oxides' values were calculated beforehand in the DFT code, with the same PAW files. A threshold shift is the vacuum step of a blank, which is the same stack with a layer of HfO₂, less this stack's. The blank's layer has as many cations as this one. What HSE06 adds to the blank is taken from a blank with eight. No cell was tested for whether bonds still join the silica to the hafnia.", "check_against_measurements": "At this dose the method failed its check. With La, Al and Y, mean shifts from the blank were 0.165 V off, where predicting no shift gives 0.166, though the three came out in the measured order. From the stack with no layer, which wasn't the check's zero, they were 0.05 V off. The measured values were interpolated or scaled from other doses, and the other elements and quantities are unchecked at this one. Measured with Mg alone, in other stacks: −0.2 V (Ritzenthaler et al., ICICDT 2015) and −0.5 V (Sato et al., VLSI Symposium 2008), both at unknown doses. No measured shift was compared for V.", "limits": "There is no silicon channel, gate metal or fixed charge, and the layer was put at the interface by hand. The potentials have no explicit long-range electrostatics. PET-MAD's energies favour large dipoles more than r²SCAN's do, so it probably exaggerates differences between layers. The slab's free faces can set its gap. The melt's height is fixed by an assumed volume for each oxide, which the added thickness mostly repeats.", "note": "This is one small glass. Its step scatters from glass to glass by 0.6 to 1.2 V, depending on the layer, so only the mean of many is a prediction. A state's shares are as the DFT code divides it among the atoms, and another division would give other shares.", "zero_of_the_shifts": "The blank only adds HfO₂ to HfO₂, which should shift nothing, yet its vacuum step lies 0.21 ± 0.05 V from that of the stack with no layer, for an unknown cause. So the zero of these shifts is unsure by about that much, and those from the blank were mostly more negative than the measured ones. This layer's mean shift is negative from the blank and positive from the stack with no layer, so the calculation doesn't show which way it moves a threshold.", "threshold_shift_of_all_cells_V": {"mean": -0.188, "standard_error": 0.069, "cells": 125, "mean_from_the_stack_with_no_layer": 0.022}, "r2SCAN": {"vacuum_step_hafnia_less_silica_eV": -2.105, "slab_gap_eV": 1.476, "highest_filled_state_shares": {"O": 0.94, "Si": 0.05, "Hf": 0.0, "V": 0.0, "Mg": 0.0}, "lowest_empty_state_shares": {"O": 0.22, "Si": 0.0, "Hf": 0.02, "V": 0.75, "Mg": 0.01}, "threshold_shift_V": 0.855, "largest_force_left_eV_per_angstrom": 0.098, "dopants": {"Mg": {"effective_coordination_number": 4.32, "oxygen_bond_angstrom": 2.042, "share_of_its_oxygens_on_Si": 0.33, "share_of_its_oxygens_on_Hf": 0.67}, "V": {"effective_coordination_number": 3.74, "oxygen_bond_angstrom": 1.713, "share_of_its_oxygens_on_Si": 0.12, "share_of_its_oxygens_on_Hf": 0.62}}, "Si_O_Si_bridges": 44, "oxygens_on_one_Si": 9, "O_O_bonds": 0}, "structure_from_the_learned_potentials": {"cell_angstrom": [10.5, 10.5, 28.0], "elements": "O O Si O O O O O O Si Si Si Si O O Si O Si O O O Si Si O O Si O O Si O O O O Si O Si Si O O Si O O O O O O O O Si O O O Si O O O O Si Si Si Si O Si Si O O O O O Si O O Hf O O Hf O Hf Hf O O O Hf Hf O O Hf O Hf O Hf O O O Hf O Hf O O O O O Hf O O O O O O O O O O O O O O O O Hf O O Hf Hf O O O Hf O O Hf Hf O O O Hf O O Hf Hf O Hf Hf Hf V O O O O Mg V Mg O O O", "tags": "11001001010010001110111011101010100111100110100101100101011000010011101021212121212121112222221211111221222211121111211111121122221122221221212211111111111", "positions_angstrom": [[0.697, 5.925, 16.08], [4.234, 8.379, 10.061], [0.344, 5.976, 6.356], [9.718, 9.804, 5.545], [4.487, 2.255, 10.565], [4.152, 6.838, 8.043], [7.251, 0.693, 5.429], [2.44, 6.617, 11.216], [0.529, 8.757, 7.664], [7.396, 0.016, 11.337], [0.458, 9.596, 9.036], [3.5, 6.407, 6.616], [5.959, 5.536, 12.183], [6.832, 5.11, 6.906], [0.654, 3.058, 8.088], [5.507, 4.121, 6.775], [6.773, 10.266, 9.892], [9.581, 8.725, 11.396], [7.983, 5.796, 9.26], [6.113, 8.684, 8.049], [1.992, 2.406, 10.066], [5.56, 3.337, 9.923], [8.431, 5.966, 10.826], [4.323, 5.068, 6.159], [1.714, 10.225, 14.273], [1.799, 10.043, 12.668], [6.532, 4.754, 13.59], [5.189, 3.599, 8.283], [0.577, 2.138, 9.384], [5.562, 2.706, 5.903], [7.104, 6.51, 11.634], [8.28, 10.356, 7.632], [8.484, 1.133, 11.347], [6.818, 10.139, 8.316], [4.544, 0.043, 5.513], [3.007, 2.272, 11.278], [7.835, 3.772, 14.151], [6.054, 0.402, 12.23], [9.629, 9.3, 9.88], [5.759, 1.071, 6.066], [3.595, 9.379, 7.663], [4.717, 6.377, 12.801], [7.094, 2.892, 10.2], [9.48, 6.137, 7.286], [2.955, 3.564, 12.262], [8.721, 3.647, 7.637], [3.735, 7.748, 5.654], [1.697, 8.965, 9.927], [0.486, 8.895, 6.029], [9.907, 2.646, 10.329], [9.563, 7.097, 11.222], [1.92, 6.02, 6.834], [4.563, 8.34, 8.467], [9.169, 4.574, 14.674], [1.916, 9.595, 5.585], [5.378, 4.633, 10.962], [0.292, 7.362, 5.46], [2.79, 8.128, 10.795], [8.482, 2.824, 11.209], [8.717, 0.44, 6.161], [3.476, 9.358, 6.035], [0.119, 4.393, 5.878], [10.071, 3.192, 6.872], [0.286, 4.763, 14.89], [9.642, 1.796, 6.159], [0.574, 0.648, 8.66], [2.927, 8.894, 12.268], [2.466, 0.92, 12.068], [8.776, 4.515, 11.378], [8.234, 5.179, 7.774], [8.106, 9.177, 11.935], [5.866, 0.78, 7.662], [6.566, 5.864, 21.044], [6.679, 8.408, 18.698], [4.817, 6.977, 20.753], [6.476, 6.936, 17.318], [6.564, 4.491, 22.516], [2.904, 9.821, 15.74], [1.318, 3.2, 22.144], [6.466, 5.647, 18.915], [3.068, 4.491, 22.515], [6.594, 0.453, 18.82], [8.317, 8.45, 22.14], [4.958, 9.636, 18.471], [1.32, 9.706, 20.557], [0.938, 3.4, 15.511], [8.315, 4.218, 18.444], [8.123, 0.165, 16.781], [3.066, 5.864, 21.042], [3.066, 9.741, 22.516], [10.067, 0.617, 21.04], [10.067, 4.494, 22.517], [3.067, 2.05, 22.571], [6.567, 7.3, 22.569], [1.215, 2.622, 17.263], [1.318, 4.455, 20.56], [3.162, 6.573, 16.477], [9.861, 3.107, 17.927], [3.324, 5.278, 14.852], [8.128, 2.796, 12.93], [6.418, 8.154, 15.078], [8.315, 4.455, 20.561], [8.317, 3.2, 22.144], [10.141, 8.397, 18.489], [10.067, 2.052, 22.568], [3.066, 7.3, 22.567], [4.817, 1.729, 20.754], [10.067, 7.303, 22.568], [8.939, 9.034, 14.417], [3.295, 7.948, 15.032], [1.969, 8.474, 17.08], [8.315, 9.705, 20.556], [4.403, 10.071, 14.226], [10.042, 0.386, 18.929], [4.614, 7.952, 17.33], [3.114, 10.42, 18.956], [8.316, 6.98, 20.752], [3.079, 3.19, 17.802], [8.168, 5.653, 16.987], [6.578, 1.494, 16.808], [3.277, 5.833, 18.601], [6.504, 3.119, 18.062], [1.22, 9.783, 18.468], [6.566, 0.614, 21.044], [5.077, 5.411, 16.67], [4.842, 0.36, 16.809], [10.066, 9.743, 22.51], [1.318, 8.45, 22.14], [4.816, 9.702, 20.559], [1.318, 1.732, 20.753], [8.41, 9.595, 18.487], [9.856, 6.78, 17.319], [4.818, 4.453, 20.558], [6.568, 2.05, 22.57], [6.567, 9.741, 22.515], [4.817, 8.448, 22.142], [0.334, 9.436, 12.206], [8.316, 1.731, 20.752], [3.066, 0.615, 21.044], [2.722, 5.408, 12.82], [1.316, 6.98, 20.752], [4.592, 4.357, 18.434], [10.066, 5.866, 21.044], [4.818, 3.199, 22.142], [5.491, 0.804, 13.808], [1.553, 0.663, 16.923], [6.834, 0.439, 14.843], [8.286, 8.151, 16.827], [4.87, 2.285, 14.248], [5.07, 4.24, 14.959], [7.722, 9.265, 15.373], [4.714, 8.127, 13.711], [0.893, 5.307, 13.521], [9.855, 5.674, 18.906], [7.088, 3.107, 15.468]]}, "structure_after_r2SCAN": {"cell_angstrom": [10.5, 10.5, 28.0], "elements": "O O Si O O O O O O Si Si Si Si O O Si O Si O O O Si Si O O Si O O Si O O O O Si O Si Si O O Si O O O O O O O O Si O O O Si O O O O Si Si Si Si O Si Si O O O O O Si O O Hf O O Hf O Hf Hf O O O Hf Hf O O Hf O Hf O Hf O O O Hf O Hf O O O O O Hf O O O O O O O O O O O O O O O O Hf O O Hf Hf O O O Hf O O Hf Hf O O O Hf O O Hf Hf O Hf Hf Hf V O O O O Mg V Mg O O O", "tags": "11001001010010001110111011101010100111100110100101100101011000010011101021212121212121112222221211111221222211121111211111121122221122221221212211111111111", "positions_angstrom": [[0.521, 5.85, 15.938], [4.226, 8.363, 10.063], [0.344, 5.976, 6.356], [9.718, 9.804, 5.545], [4.472, 2.189, 10.52], [4.152, 6.838, 8.043], [7.251, 0.693, 5.429], [2.371, 6.564, 11.082], [0.529, 8.757, 7.664], [7.37, -0.011, 11.329], [0.458, 9.596, 9.036], [3.5, 6.407, 6.616], [5.866, 5.483, 12.146], [6.832, 5.11, 6.906], [0.654, 3.058, 8.088], [5.507, 4.121, 6.775], [6.76, 10.276, 9.882], [9.526, 8.675, 11.352], [7.955, 5.776, 9.26], [6.113, 8.684, 8.049], [1.954, 2.445, 10.065], [5.544, 3.285, 9.891], [8.379, 5.917, 10.831], [4.323, 5.068, 6.159], [1.614, 10.238, 14.174], [1.746, 9.99, 12.586], [6.379, 4.685, 13.565], [5.189, 3.599, 8.283], [0.552, 2.135, 9.375], [5.562, 2.706, 5.903], [7.042, 6.442, 11.643], [8.28, 10.356, 7.632], [8.472, 1.09, 11.384], [6.818, 10.139, 8.316], [4.544, 0.043, 5.513], [2.997, 2.212, 11.226], [7.687, 3.715, 14.112], [5.993, 0.35, 12.178], [9.615, 9.262, 9.846], [5.759, 1.071, 6.066], [3.595, 9.379, 7.663], [4.588, 6.296, 12.733], [7.071, 2.831, 10.17], [9.48, 6.137, 7.286], [2.964, 3.477, 12.257], [8.721, 3.647, 7.637], [3.735, 7.748, 5.654], [1.699, 8.986, 9.918], [0.486, 8.895, 6.029], [9.863, 2.6, 10.314], [9.509, 7.05, 11.213], [1.92, 6.02, 6.834], [4.563, 8.34, 8.467], [9.006, 4.575, 14.584], [1.916, 9.595, 5.585], [5.337, 4.573, 10.918], [0.292, 7.362, 5.46], [2.761, 8.081, 10.734], [8.436, 2.78, 11.19], [8.717, 0.44, 6.161], [3.476, 9.358, 6.035], [0.119, 4.393, 5.878], [10.071, 3.192, 6.872], [0.13, 4.692, 14.735], [9.642, 1.796, 6.159], [0.574, 0.648, 8.66], [2.855, 8.794, 12.239], [2.472, 0.829, 11.964], [8.739, 4.466, 11.364], [8.234, 5.179, 7.774], [8.052, 9.124, 11.882], [5.866, 0.78, 7.662], [6.275, 5.74, 20.875], [6.408, 8.296, 18.551], [4.526, 6.854, 20.584], [6.199, 6.84, 17.162], [6.274, 4.368, 22.347], [2.745, 9.754, 15.649], [1.027, 3.077, 21.975], [6.187, 5.545, 18.757], [2.777, 4.368, 22.346], [6.316, 0.347, 18.661], [8.026, 8.327, 21.97], [4.695, 9.523, 18.327], [1.028, 9.582, 20.388], [0.736, 3.307, 15.351], [8.013, 4.114, 18.258], [7.877, 0.052, 16.657], [2.775, 5.74, 20.872], [2.775, 9.618, 22.347], [9.776, 0.494, 20.871], [9.776, 4.37, 22.347], [2.776, 1.927, 22.401], [6.276, 7.177, 22.4], [0.932, 2.514, 17.103], [1.027, 4.332, 20.391], [2.859, 6.513, 16.331], [9.574, 3.02, 17.748], [3.073, 5.237, 14.704], [7.996, 2.765, 12.882], [6.18, 8.08, 14.948], [8.024, 4.332, 20.392], [8.026, 3.076, 21.974], [9.88, 8.27, 18.309], [9.776, 1.929, 22.399], [2.775, 7.176, 22.397], [4.526, 1.605, 20.584], [9.776, 7.18, 22.398], [8.749, 8.929, 14.335], [3.096, 7.891, 14.907], [1.712, 8.366, 16.928], [8.024, 9.582, 20.387], [4.229, 10.025, 14.095], [9.761, 0.265, 18.767], [4.333, 7.866, 17.199], [2.84, 10.301, 18.785], [8.025, 6.856, 20.583], [2.781, 3.098, 17.662], [7.883, 5.558, 16.822], [6.326, 1.388, 16.671], [3.0, 5.734, 18.463], [6.19, 3.011, 17.927], [0.948, 9.673, 18.29], [6.275, 0.491, 20.874], [4.804, 5.323, 16.527], [4.573, 0.236, 16.653], [9.775, 9.62, 22.34], [1.027, 8.327, 21.971], [4.525, 9.578, 20.39], [1.027, 1.608, 20.584], [8.154, 9.463, 18.331], [9.591, 6.657, 17.145], [4.527, 4.33, 20.389], [6.277, 1.927, 22.4], [6.276, 9.618, 22.346], [4.526, 8.324, 21.973], [0.283, 9.372, 12.16], [8.025, 1.608, 20.583], [2.775, 0.491, 20.875], [2.574, 5.331, 12.68], [1.025, 6.857, 20.582], [4.31, 4.254, 18.268], [9.775, 5.742, 20.875], [4.527, 3.076, 21.973], [5.307, 0.757, 13.699], [1.291, 0.566, 16.783], [6.62, 0.336, 14.743], [8.02, 8.034, 16.69], [4.737, 2.228, 14.279], [4.814, 4.211, 14.808], [7.502, 9.172, 15.258], [4.511, 8.076, 13.576], [0.731, 5.203, 13.349], [9.562, 5.568, 18.733], [7.014, 2.997, 15.426]]}, "run_times": ["melt and quench of 2 cells with the learned potential PET-MAD, 64 runs (155 atoms): 1,816 to 5,618 s each on 4 vCPUs (AMD EPYC, Intel Xeon).", "r²SCAN relaxation, 128 runs (155 atoms): 90 to 798 s each on 16 vCPUs (AMD EPYC, Intel Xeon).", "HSE06 single point, 4 runs (155 atoms): 434 to 780 s each on 16 vCPUs (AMD EPYC)."]}